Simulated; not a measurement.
{"formula": "C6H14Cl5MoN2O2", "space_group": "P-1", "property": "magnetic ground state among collinear orders", "method": {"name": "r²SCAN+rVV10", "program": "dft", "known_error": "On insulators without a U in our tests, it told rightly whether a magnet has a net moment or is an antiferromagnet in 124 of 135, missed measured ordered moments by 0.4 μB on average, and gave an order to 9 of 22 that really have none. Its competing phases and elements may have used any of our builds. Put on one zero, their energies agreed within 0.13 meV per atom in nine of ten, but about one magnetic run in fifty ended in another state."}, "notes": ["The moments are spins alone, and a site's is that within a sphere whose radius is about 0.4 of its atom's shortest bond.", "A label such as O2 counts that element's sites, in the structure's order.", "Without a U, the gap in r²SCAN+rVV10 of a compound with moments on an open d shell can be several times too narrow."], "caution": "Some of these results are doubtful; see the notes after them.", "values": {"magnetic_order": "antiferromagnetic", "kind_of_order_is_decided_in_this_method": false, "net_moment_μB_per_formula_unit": 0.0, "site_moments_μB": {"Mo": [0.38, -0.38], "O2": [0.07, -0.07], "Cl5": [0.03, -0.03]}, "list_of_orders": [{"order": "spins opposed in none of the Mo–Mo pairs at 5.90 Å, all at 6.84 Å, none at 7.16 Å and all at 8.03 Å", "energy_meV_per_magnetic_atom": -0.3}, {"order": "spins opposed in none of the Mo–Mo pairs at 5.90 Å, all at 6.84 Å, none at 7.16 Å and none at 8.03 Å", "energy_meV_per_magnetic_atom": -0.3}, {"order": "spins opposed in none of the Mo–Mo pairs at 5.90 Å, all at 6.84 Å, all at 7.16 Å and none at 8.03 Å", "energy_meV_per_magnetic_atom": -0.2}, {"order": "spins opposed in none of the Mo–Mo pairs at 5.90 Å, all at 6.84 Å, all at 7.16 Å and all at 8.03 Å", "energy_meV_per_magnetic_atom": -0.2}, {"order": "spins opposed in all of the Mo–Mo pairs at 5.90 Å, all at 6.84 Å, none at 7.16 Å and none at 8.03 Å", "energy_meV_per_magnetic_atom": -0.2}, {"order": "the ground state's order (spins opposed in all of the Mo–Mo pairs at 5.90 Å, all at 6.84 Å, all at 7.16 Å and all at 8.03 Å)", "energy_meV_per_magnetic_atom": -0.2}, {"order": "parallel spins", "energy_meV_per_magnetic_atom": 0}]}, "structure": {"cell": {"a": 8.692, "b": 8.903, "c": 11.248, "alpha": 96.73, "beta": 102.8, "gamma": 120.18}, "sites": [["N", "2i", 0.0187, 0.3224, 0.23], ["N", "2i", 0.4298, 0.248, 0.7747], ["H", "2i", 0.126, 0.5593, 0.3683], ["H", "2i", 0.0831, 0.6315, 0.6269], ["H", "2i", 0.0988, 0.7189, 0.9636], ["H", "2i", 0.0308, 0.1437, 0.107], ["H", "2i", 0.021, 0.5046, 0.8646], ["H", "2i", 0.1347, 0.3841, 0.4257], ["H", "2i", 0.2306, 0.7016, 0.8678], ["H", "2i", 0.2662, 0.9679, 0.698], ["H", "2i", 0.2805, 0.0501, 0.8568], ["H", "2i", 0.2672, 0.1522, 0.5877], ["H", "2i", 0.2981, 0.5945, 0.0982], ["H", "2i", 0.4803, 0.6416, 0.032], ["H", "2i", 0.4752, 0.0536, 0.8282], ["H", "2i", 0.4162, 0.4791, 0.1217], ["Mo", "2i", 0.2143, 0.9514, 0.2732], ["C", "2i", 0.0518, 0.4143, 0.3576], ["C", "2i", 0.0646, 0.2035, 0.2074], ["C", "2i", 0.0889, 0.6489, 0.8733], ["C", "2i", 0.357, 0.0661, 0.7896], ["C", "2i", 0.3695, 0.2696, 0.6673], ["C", "2i", 0.432, 0.6056, 0.1119], ["O", "2i", 0.1404, 0.1596, 0.2925], ["O", "2i", 0.2608, 0.7919, 0.2465], ["Cl", "2i", 0.0698, 0.8603, 0.4299], ["Cl", "2i", 0.0956, 0.2271, 0.8836], ["Cl", "2i", 0.3393, 0.0968, 0.1183], ["Cl", "2i", 0.4408, 0.4729, 0.6428], ["Cl", "2i", 0.4996, 0.1761, 0.4336]], "relaxed_in": "r²SCAN+rVV10", "starting_structure": "a measured one from the Crystallography Open Database"}, "ground_state": {"method": "r²SCAN+rVV10", "program": "dft", "energy_above_hull_meV_per_atom": 184}, "notes_on_the_results": {"notes": ["By their coarse meshes of k-points, the list's energies can be several meV off.", "The lowest orders that were compared lie within 1 meV per magnetic atom of each other, so in this method the crystal would order only below about 10 K, if at all, unless other pairs of spins couple more strongly.", "The magnetic order is undecided, since the lowest states are too close to rank with confidence. One of them has a net moment of 1.0 μB per formula unit, and the values are for another. Spins are opposed in all of the Mo–Mo pairs at 5.90 Å and in all at 6.84 Å. The spins form alternating (001) layers, 4.8 to 5.8 Å apart.", "This is the lowest state found from 17 collinear starts. The list's distances and energies, per Mo, are from rougher runs with fewer k-points, on the structure relaxed from parallel spins. With the full k-points, and relaxed only where that promised a gain, this state lies 0.2 meV per Mo below parallel spins. Relaxing this order promised next to no gain, so its structure is the one to which the parallel start relaxed. The order that is lowest in the list has no final run to set against this one, so the pattern of the opposed spins is in doubt. The gap depends on the order: in r²SCAN+rVV10 and on the same k-points, another state, with a net moment of 1.0 μB per formula unit, has a gap that is 0.07 eV narrower. The list leaves out further states, from −0.2 up."]}}